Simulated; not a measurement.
{"formula": "C13H10N4O", "space_group": "P-1", "property": "relaxed structure and formation energy", "method": {"name": "r²SCAN+rVV10", "program": "dft", "known_error": "On molecular and organic crystals with hydrogen in our tests, none with a Hubbard U, it put 14 formation energies 0.1 eV per atom below their measured enthalpies, and made volumes 5% too small, on average. Its competing phases and elements may have used any of our builds. Put on one zero, their energies agreed within 0.13 meV per atom in nine of ten, but about one magnetic run in fifty ended in another state."}, "notes": ["The hull is built from a list of measured and predicted phases of these elements, in the same method. Most of those were relaxed by a learned potential and then loosely by DFT, which in a few left the potential's cell as it was.", "The formation energy leaves out zero-point energy, which matters with so much hydrogen.", "The cohesive energy is relative to free atoms, and not to free molecules.", "An organic compound can lie far above the hull and still keep, since its bonds change only over high barriers.", "The groups are judged by their atoms' distances, and leave out bonds to metals.", "A label such as C1 counts that element's sites, in the structure's order.", "The formation energy is relative to graphite, H₂ molecules, O₂ molecules and N₂ molecules.", "Our list of phases has no other structure of this formula, so none was compared.", "In a crystal of molecules, the gap in r²SCAN+rVV10 was typically 35 to 45% narrower than by G₀W₀ in our tests."], "values": {"formation_energy_eV_per_atom": -0.034, "energy_above_hull_meV_per_atom": 234, "cohesive_energy_eV_per_atom": 5.23, "band_gap_eV": 2.38, "gap_is_direct": false, "least_direct_gap_eV": 2.4, "density_g_per_cm3": 1.53, "volume_Å3_per_atom": 9.24, "magnetic_order": "none", "covalent_groups_of_non_metals_per_formula_unit": {"C13H10N4O": 1}, "dimensions_of_bonding": 0, "is_polar": false, "nearest_neighbours_Å": {"C–H": 1.08, "C–N": 1.16, "C–O": 1.23, "C–C": 1.37}, "neighbours": {"C1 and C13": "3 C at 1.38 to 1.46 Å", "C2": "2 N at 1.33 and 1.36 Å and 1 C at 1.42 Å", "C3": "2 H at 1.09 Å (109° apart), 1 N at 1.46 Å and 1 C at 1.52 Å (N–C–C 112°)", "C4, C5, C10 and C11": "1 H at 1.08 Å and 2 C at 1.37 to 1.41 Å (C–C–C 118 to 121°)", "C6": "3 H at 1.09 Å and 1 C at 1.52 Å", "C7": "1 N at 1.38 Å and 2 C at 1.39 and 1.41 Å", "C8": "1 N at 1.16 Å and 1 C at 1.41 Å (N–C–C 178°)", "C9": "1 H at 1.08 Å, 1 N at 1.35 Å and 1 C at 1.37 Å (N–C–C 119°)", "C12": "1 O at 1.23 Å, 1 N at 1.40 Å and 1 C at 1.46 Å", "H1, H2, H3, H4, H5, H6, H7, H8, H9 and H10": "1 C at 1.08 to 1.09 Å", "O": "1 C at 1.23 Å", "N1": "1 C at 1.16 Å", "N2": "3 C (1 at 1.36, 1 at 1.40 and 1 at 1.46 Å)", "N3": "1 C at 1.33 Å and 1 N at 1.37 Å (C–N–N 103°)", "N4": "2 C at 1.35 and 1.38 Å and 1 N at 1.37 Å"}, "lowest_mixture_of_other_formulas": [{"formula": "C", "share_of_atoms": 0.429}, {"formula": "NH3", "space_group": "P2_13", "share_of_atoms": 0.286, "formation_energy_eV_per_atom": -0.365, "structure_is_from": "the Materials Project"}, {"formula": "NH4CH2O2N", "space_group": "Ibam", "share_of_atoms": 0.196, "formation_energy_eV_per_atom": -0.731, "structure_is_from": "the Materials Project"}, {"formula": "C3H6N6", "space_group": "P2_1/c", "share_of_atoms": 0.089, "formation_energy_eV_per_atom": -0.23}], "energy_above_that_mixture_meV_per_atom": 234}, "structure": {"cell": {"a": 4.747, "b": 8.028, "c": 14.185, "alpha": 78.48, "beta": 85.68, "gamma": 77.82}, "sites": [["C", "2i", 0.0121, 0.5011, 0.2993], ["C", "2i", 0.024, 0.5987, 0.2046], ["C", "2i", 0.1519, 0.1582, 0.9242], ["C", "2i", 0.2123, 0.449, 0.6373], ["C", "2i", 0.2307, 0.8432, 0.7447], ["C", "2i", 0.2504, 0.2401, 1.0003], ["C", "2i", 0.2593, 0.3663, 0.3032], ["C", "2i", 0.3422, 0.7497, 0.3905], ["C", "2i", 0.3594, 0.706, 0.8119], ["C", "2i", 0.358, 0.8766, 0.652], ["C", "2i", 0.3863, 0.2266, 0.372], ["C", "2i", 0.4239, 0.2094, 0.7695], ["C", "2i", 0.4245, 0.3064, 0.6708], ["H", "2i", 0.0298, 0.9247, 0.7635], ["H", "2i", 0.0744, 0.8515, 0.0649], ["H", "2i", 0.1149, 0.3671, 0.003], ["H", "2i", 0.2232, 0.52, 0.5641], ["H", "2i", 0.2428, 0.1562, 0.0709], ["H", "2i", 0.2821, 0.0294, 0.9233], ["H", "2i", 0.2511, 0.9837, 0.5993], ["H", "2i", 0.2805, 0.2026, 0.4424], ["H", "2i", 0.278, 0.6689, 0.8847], ["H", "2i", 0.4709, 0.2591, 0.9836], ["O", "2i", 0.3796, 0.91, 0.1979], ["N", "2i", 0.1537, 0.7919, 0.4431], ["N", "2i", 0.1806, 0.2586, 0.827], ["N", "2i", 0.2499, 0.5374, 0.1511], ["N", "2i", 0.3918, 0.3956, 0.2128]], "relaxed_in": "r²SCAN+rVV10", "before_relaxation": {"source": "a measured one from the Crystallography Open Database", "space_group": "P-1", "cell": {"a": 4.868, "b": 8.382, "c": 14.457, "alpha": 77.68, "beta": 85.16, "gamma": 75.69}, "sites": [["C", "2i", 0.0104, 0.4961, 0.2975], ["C", "2i", 0.0254, 0.5917, 0.2059], ["C", "2i", 0.1526, 0.1678, 0.9232], ["C", "2i", 0.2161, 0.4552, 0.6407], ["C", "2i", 0.2363, 0.844, 0.7423], ["C", "2i", 0.2506, 0.2413, 0.9974], ["C", "2i", 0.2571, 0.3636, 0.3027], ["C", "2i", 0.3384, 0.7409, 0.3867], ["C", "2i", 0.358, 0.7091, 0.8088], ["C", "2i", 0.3651, 0.8765, 0.6526], ["C", "2i", 0.3828, 0.2246, 0.3706], ["C", "2i", 0.4213, 0.2166, 0.7699], ["C", "2i", 0.4244, 0.3149, 0.6738], ["H", "2i", 0.054, 0.913, 0.761], ["H", "2i", 0.059, 0.837, 0.068], ["H", "2i", 0.13, 0.355, 0], ["H", "2i", 0.232, 0.521, 0.575], ["H", "2i", 0.238, 0.168, 0.061], ["H", "2i", 0.269, 0.054, 0.921], ["H", "2i", 0.274, 0.971, 0.607], ["H", "2i", 0.277, 0.206, 0.432], ["H", "2i", 0.279, 0.674, 0.868], ["H", "2i", 0.46, 0.251, 0.983], ["O", "2i", 0.3862, 0.904, 0.1985], ["N", "2i", 0.1527, 0.7819, 0.4373], ["N", "2i", 0.1815, 0.2659, 0.8268], ["N", "2i", 0.2511, 0.5338, 0.1528], ["N", "2i", 0.3901, 0.3921, 0.2149]]}}, "measured": ["Measured at 293 K: a = 4.868 Å, b = 8.382 Å, c = 14.457 Å, α = 77.68°, β = 85.16° and γ = 75.69° (Kakehi et al., Acta Crystallographica C, 1995; COD 2003413). The relaxed volume is 7.3% smaller. In the measured cell, the relaxed fractional coordinates put every atom but H within 0.14 Å of its measured place, and every H within 0.24 Å. A measured place of H is often rough, above all where it was found with X-rays, which hardly see H and put it too near the atom that it is bonded to."], "notes_on_the_results": {"notes": ["DFT reaches this structure both by itself and after a learned potential has taken the relaxation's first steps. No distortion of lower symmetry was looked for, except any that an order of spins or orbitals brings, so the crystal may be unstable against one.", "Its volume ends 7% smaller than in the measured structure from which it began. The calculation leaves out thermal and zero-point expansion.", "The strongest bonds, judged by their lengths, form separate C₁₃H₁₀ON₄ groups, and the shortest contact between those is H–H at 2.17 Å. Between atoms other than H it is C–N at 3.21 Å.", "No moments survive from a start with parallel spins.", "The band gap is indirect, from a point near k = (0.32, 0.23, −0.25) to the zone-boundary point k = (0.5, 0.5, 0.5). The least direct gap lies at the zone-boundary point k = (0.5, 0.5, 0.5). Here k is in the reciprocal axes of the conventional cell."]}, "run_times": {"relaxation_and_ground_state": ["The learned potential PET-MAD, first guess at the structure, which DFT may not use (56 atoms): 43 s on 4 vCPUs (AMD EPYC).", "r²SCAN+rVV10 single point, 2 runs (56 atoms, 24 k-points, spin-polarised): 12 to 14 s each on 16 vCPUs (AMD EPYC).", "r²SCAN+rVV10 relaxation, 5 runs (56 atoms): from 10 s (24 k-points, 2 steps) to 35 s (24 k-points, 14 steps) on 16 vCPUs, summing to 1.9 min.", "r²SCAN+rVV10 single point with band energies, 2 runs (56 atoms, 24 k-points): 15 s (bands at 60 k-points) and 19 s (bands at 88 k-points) on 16 vCPUs (AMD EPYC).", "Together these used 50 vCPU-minutes."]}}